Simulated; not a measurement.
{"property": "formation energy and charge levels of a defect in a 2D semiconductor or insulator", "host": "monolayer HfS₂ (1T)", "formula": "HfS2", "defect": "N on a site of S beside N on a site of S in the same plane of atoms", "symbol": "N_S–N_S", "series": ["Atoms on a site of S, beside another of the same in the same plane of atoms, in monolayer HfS₂, with what is put in changing", "Monolayers with N on the site of an anion beside N on the site of an anion in the same plane of atoms, with the host changing"], "method": "Plane-wave PAW DFT in our DFT code, on a free-standing monolayer that repeats only in its plane, with no symmetry and no vibrations. r²SCAN+rVV10 made 92 rough relaxations in a cell of 36 sites at one k-point, from different sites, remade bonds, random moves and net spins, and from the lowest neutral shapes among 120 relaxations in a learned potential. The search had no starts from the learned potential PET-MAD. In 3,051 other cases its starts gave a neutral form over 0.1 eV (4% of a typical gap) below the other first starts' in 1.0%, and such a form of another defect in 2.4%. That test covered only neutral states. r²SCAN+rVV10 relaxed the lowest few at each charge in the main cell of 108 sites at Γ, and HSE06, which has no dispersion here, relaxed the lowest few of those, and each charge's shape at the next. r²SCAN+rVV10 also tried HSE06's lowest. rev-vdW-DF2 relaxed only r²SCAN+rVV10's lowest, or failing that HSE06's. Each of these three functionals has its own lattice, which is held. Forces were brought under 0.025 eV/Å. The charges from −2 to +2 were tried. The screened hybrid is a single point on HSE06's structure. It is r²SCAN with a share of exact exchange that follows the sheet's calculated screening, from 10% at short range to 100% at long range. Spin–orbit coupling is only in the values that name it, which are single points with any moment along the normal. Each listed charge's lowest state in the main cell was tested by our DFT code's search for lower electronic states. A charged cell is corrected to a lone defect by our own form of the dielectric-slab correction (after Komsa and others, Phys. Rev. X 4, 031044), with r²SCAN+rVV10's static polarisabilities and the far atoms' potentials.", "lab_check_and_known_error": "This kind missed its lab check for levels, sites and ionisation energies, and passed it for the type of doping. The levels were measured by tunnelling in Mo and W dichalcogenides on substrates, while these sheets are free, and are themselves uncertain by 0.1 to 0.35 eV. With spin–orbit shifts added, HSE06's one-electron levels missed 21 measured depths by 0.30 eV on average (14% of the gap, against a mark of 10%), mostly by being shallower, and ordered 87% of clearly different pairs rightly. Its charge transition levels missed 12 by 0.29 eV (15%), the screened hybrid's by 0.27 (14%), and both ordered only 55% rightly. HSE06 had the measured type of doping in 24 of 26 cases, and the site, shape or spin in 10 of 14, some of them measured on thicker crystals, and two hosts' ionisation energies missed by 3% on average. Before doubtful measurements were set aside those were 25 of 29, 10 of 15 and, for three hosts, 6%. No formation energy was checked against a measurement. In r²SCAN+rVV10, and mostly in Mo and W dichalcogenides, a cell about twice as large moved formation energies and levels by 0.02 eV on average (under 1% of the mean energy or gap), though a shallow carrier's can move by 0.2. In that functional VASP repeated 49 formation energies to 0.02 eV on average (0.7% of their mean size), and 99 levels to under 0.01 eV (0.3% of the gap). In 59 cases from across this kind, a search with three times the starts found an HSE06 state that was over 0.1 eV lower (4% of a typical gap) at 10 of 195 charges, by up to 0.85 eV, though at none in a Mo or W dichalcogenide.", "definitions": "A defect counts as named while its guests stay near their sites and no other atom leaves its own by most of a bond. Other defects of the same atoms, such as swaps, weren't searched in full. Charge transition levels are thermodynamic, between the lowest shapes and spins found at each charge, and include the weakly screened energy of charging a sheet in vacuum. Of the band gaps, only the screened hybrid's and G₀W₀'s have that energy too, so a level just beyond another method's edge (a negative depth) can be inside a free sheet's gap. The screened hybrid's depths can be a few tenths of an eV too large, as its gap is mostly wider than G₀W₀'s and lacks spin–orbit coupling. A substrate or a dielectric would narrow the gap, and make donors and acceptors shallower. A carrier spreads over the cell if its mean weight on the outer half of the atoms is over 60% of that on all. A charge that is only such a carrier isn't counted, and a method that doesn't hold a charge has no value for its levels. A defect that is positive at mid-gap acts as a donor, and one that is negative as an acceptor, while a neutral one may still be a deep trap. There two charges are given where a level lies within 0.1 eV, and a neutral defect's spread carrier counts as given up. The screening length is 2π times the in-plane polarisability. One-electron levels are Kohn–Sham eigenvalues above that method's valence band, aligned by the far atoms with no charge correction. They're among the ten bands on either side of the last filled one, less those that spread over the cell. Without spin or spin–orbit coupling each holds two electrons. HSE06's solid reservoirs have r²SCAN+rVV10's cells, which are scaled to its own minimum unless they hold layers, chains or molecules. In a limit that is rich in one of the host's elements, the monolayer sets the other's, and no further compound is considered. A method in which the monolayer is unstable against its elements has no such limits. Heights count from the bent sheet, and nearest atoms are in Å from the defect's middle, with z along the normal. Moments are Hirshfeld's. A small v is a vacancy.", "notes": ["N_S–N_S(0) is counted, in r²SCAN+rVV10 and the runs that start from it, with a net spin of 2 μB (but nearer 0 with spin–orbit coupling, where it's free) and another shape. There: One N lies 0.72 Å inwards and 0.07 Å sideways from a site of S, with 3 Hf at 2.02 (×2) and 2.09 Å. One N lies 0.72 Å inwards and 0.07 Å sideways from a site of S, with 3 Hf at 2.02 (×2) and 2.09 Å. The two sites are 3.64 Å apart, in one plane of atoms. Of the host's atoms, these have drawn together: Hf–Hf from 3.63 to 3.28 Å (×2). The N and the other N are 3.49 Å apart."], "host_values": {"lattice_constants_Å": {"HSE06": [3.649], "r²SCAN+rVV10": [3.633], "rev-vdW-DF2": [3.629]}, "bonds_in_HSE06_Å": {"Hf–S": [2.55]}, "band_gap_eV": {"HSE06": 2.18, "screened hybrid": 3.05, "r²SCAN+rVV10": 1.63, "rev-vdW-DF2": 1.22, "r²SCAN+rVV10 with spin–orbit coupling": 1.56, "G₀W₀ from r²SCAN, on HSE06's structure": 3.04}, "valence_band_from_the_vacuum_eV": {"HSE06": -7.06, "screened hybrid": -7.5, "r²SCAN+rVV10": -6.71, "rev-vdW-DF2": -6.52, "r²SCAN+rVV10 with spin–orbit coupling": -6.64}, "static_screening_length_in_r²SCAN+rVV10_Å": 101.8, "carriers_trapped_by_the_perfect_sheet": {"about": "In the same cells and methods, the sheet with no defect was searched for a pair of holes or of electrons that traps itself, from joined atoms and broken bonds, and in HSE06 for a single carrier, from a few distortions. A positive depth means that they are lower trapped than in the band, and a negative one that the state is metastable. No barrier to trapping was calculated, and none of this was checked against a measurement.", "states": [{"carriers": "two holes", "structure_in_HSE06": "Of the host's atoms, these have drawn together: S–S from 3.65 to 2.09 Å. Of the host's atoms, these have drawn apart: Hf–S from 2.55 to 3.66 Å (×2). The sheet bends by 0.2 Å across the cell.", "transition": "(+2/0)", "above_the_valence_band_eV": {"HSE06": -0.27, "screened hybrid": 0.06, "r²SCAN+rVV10": -0.7}}]}, "formation_energy_eV_per_formula_unit": {"HSE06": -5.32, "r²SCAN+rVV10": -5.21, "rev-vdW-DF2": -4.72}}, "formation_energy_when_neutral_eV": {"caution": "Some of these results are doubtful; see the notes after them.", "from N₂ gas and α-S": {"HSE06": 4.06, "r²SCAN+rVV10": 3.53, "rev-vdW-DF2": 2.87}, "on the two limits": "They are lower bounds, since a guest's own compounds with the host's elements may form first, which can raise them by several eV.", "Hf-rich, with N from N₂ gas": {"HSE06": -1.26, "r²SCAN+rVV10": -1.68, "rev-vdW-DF2": -1.85}, "S-rich, with N from N₂ gas": {"HSE06": 4.06, "r²SCAN+rVV10": 3.53, "rev-vdW-DF2": 2.87}, "notes_on_the_results": {"caution": ["The defect overlaps its images, so this value depends on the cell's size. In r²SCAN+rVV10 it moves by +0.41 eV from Γ to the zone's boundary. In r²SCAN+rVV10 and rev-vdW-DF2 a carrier spreads over the cell, unlike in HSE06. At the charge 0, r²SCAN+rVV10 has another shape or spin than HSE06, and rev-vdW-DF2 starts from that."]}}, "energy_to_part_it_into_its_two_neutral_defects_eV": {"HSE06": 0.38, "r²SCAN+rVV10": -0.23, "rev-vdW-DF2": -0.21}, "charge_with_the_Fermi_level_at_mid_gap": {"HSE06": "-2", "screened hybrid": "-2", "r²SCAN+rVV10": "-2", "rev-vdW-DF2": "-1 or -2"}, "charges_stable_within_the_gap": {"HSE06": [1, 0, -2], "screened hybrid": [1, 0, -2]}, "charge_transition_levels": [{"transition": "(+2/+1)", "from_the_vacuum_eV": {"HSE06": -7.35, "screened hybrid": -7.55, "r²SCAN+rVV10": -7.54, "rev-vdW-DF2": -7.35, "r²SCAN+rVV10 with spin–orbit coupling": -7.54}, "above_the_valence_band_eV": {"HSE06": -0.29, "screened hybrid": -0.06, "r²SCAN+rVV10": -0.83, "rev-vdW-DF2": -0.83, "r²SCAN+rVV10 with spin–orbit coupling": -0.9}, "below_the_conduction_band_eV": {"HSE06": 2.47, "screened hybrid": 3.11, "r²SCAN+rVV10": 2.46, "rev-vdW-DF2": 2.05, "r²SCAN+rVV10 with spin–orbit coupling": 2.46}, "notes_on_the_results": {"caution": ["In HSE06 and the screened hybrid the perfect sheet's own level for trapped holes is deeper than this one or within 0.2 eV of it, so in this step the defect holds them little better, if at all."]}}, {"transition": "(+1/0)", "caution": "Some of these results are doubtful; see the notes after them.", "from_the_vacuum_eV": {"HSE06": -6.79, "screened hybrid": -6.78, "r²SCAN+rVV10": -6.97, "rev-vdW-DF2": -7.35, "r²SCAN+rVV10 with spin–orbit coupling": -7.06}, "above_the_valence_band_eV": {"HSE06": 0.26, "screened hybrid": 0.71, "r²SCAN+rVV10": -0.26, "rev-vdW-DF2": -0.83, "r²SCAN+rVV10 with spin–orbit coupling": -0.42}, "below_the_conduction_band_eV": {"HSE06": 1.92, "screened hybrid": 2.34, "r²SCAN+rVV10": 1.89, "rev-vdW-DF2": 2.05, "r²SCAN+rVV10 with spin–orbit coupling": 1.99}, "notes_on_the_results": {"caution": ["The defect overlaps its images, so this value depends on the cell's size. In r²SCAN+rVV10 it moves by +0.33 eV from Γ to the zone's boundary. In r²SCAN+rVV10, rev-vdW-DF2 and r²SCAN+rVV10 with spin–orbit coupling a carrier spreads over the cell, unlike in HSE06. At the charge 0, r²SCAN+rVV10 has another shape or spin than HSE06, and rev-vdW-DF2 starts from that."]}}, {"transition": "(0/-1)", "caution": "Some of these results are doubtful; see the notes after them.", "from_the_vacuum_eV": {"HSE06": -6.17, "screened hybrid": -6.36, "r²SCAN+rVV10": -6.48, "rev-vdW-DF2": -6.3, "r²SCAN+rVV10 with spin–orbit coupling": -6.43}, "above_the_valence_band_eV": {"HSE06": 0.89, "screened hybrid": 1.14, "r²SCAN+rVV10": 0.23, "rev-vdW-DF2": 0.22, "r²SCAN+rVV10 with spin–orbit coupling": 0.21}, "below_the_conduction_band_eV": {"HSE06": 1.29, "screened hybrid": 1.92, "r²SCAN+rVV10": 1.4, "rev-vdW-DF2": 1.0, "r²SCAN+rVV10 with spin–orbit coupling": 1.35}, "notes_on_the_results": {"caution": ["A carrier spreads over the cell at one of the two charges, so this value depends on the cell's size. In r²SCAN+rVV10 it moves by -0.18 eV from Γ to the zone's boundary. At the charge 0, r²SCAN+rVV10 has another shape or spin than HSE06, and rev-vdW-DF2 starts from that. In HSE06 the charge -1 is never the lowest (negative U)."]}}, {"transition": "(-1/-2)", "caution": "Some of these results are doubtful; see the notes after them.", "from_the_vacuum_eV": {"HSE06": -6.46, "screened hybrid": -6.48, "r²SCAN+rVV10": -6.14, "rev-vdW-DF2": -5.95, "r²SCAN+rVV10 with spin–orbit coupling": -6.08}, "above_the_valence_band_eV": {"HSE06": 0.6, "screened hybrid": 1.01, "r²SCAN+rVV10": 0.57, "rev-vdW-DF2": 0.57, "r²SCAN+rVV10 with spin–orbit coupling": 0.56}, "below_the_conduction_band_eV": {"HSE06": 1.58, "screened hybrid": 2.04, "r²SCAN+rVV10": 1.05, "rev-vdW-DF2": 0.65, "r²SCAN+rVV10 with spin–orbit coupling": 1.0}, "notes_on_the_results": {"caution": ["A carrier spreads over the cell, so this is a shallow, band-like level whose depth is mostly set by the cell's size, above all in the screened hybrid. In r²SCAN+rVV10 it moves by -0.18 eV from Γ to the zone's boundary. In HSE06 the charge -1 is never the lowest (negative U)."]}}, {"transition": "(0/-2)", "caution": "Some of these results are doubtful; see the notes after them.", "from_the_vacuum_eV": {"HSE06": -6.31, "screened hybrid": -6.42, "r²SCAN+rVV10": -6.31, "rev-vdW-DF2": -6.12, "r²SCAN+rVV10 with spin–orbit coupling": -6.25}, "above_the_valence_band_eV": {"HSE06": 0.75, "screened hybrid": 1.08, "r²SCAN+rVV10": 0.4, "rev-vdW-DF2": 0.4, "r²SCAN+rVV10 with spin–orbit coupling": 0.39}, "below_the_conduction_band_eV": {"HSE06": 1.44, "screened hybrid": 1.98, "r²SCAN+rVV10": 1.22, "rev-vdW-DF2": 0.83, "r²SCAN+rVV10 with spin–orbit coupling": 1.18}, "notes_on_the_results": {"caution": ["The defect overlaps its images, so this value depends on the cell's size. In r²SCAN+rVV10 it moves by -0.18 eV from Γ to the zone's boundary. In r²SCAN+rVV10, rev-vdW-DF2 and r²SCAN+rVV10 with spin–orbit coupling a carrier spreads over the cell, unlike in HSE06. At the charge 0, r²SCAN+rVV10 has another shape or spin than HSE06, and rev-vdW-DF2 starts from that."]}}], "agreement_of_the_methods": "HSE06, r²SCAN+rVV10 and rev-vdW-DF2 agree on the sign of the formation energy from the elements, and span 1.19 eV, or 29% of the largest. HSE06, screened hybrid, r²SCAN+rVV10 and rev-vdW-DF2 agree on its charge at mid-gap, though a level lies close to there. From the vacuum, the 4 functionals' (+2/+1) levels span 0.20 eV, or 9% of HSE06's gap. From the vacuum, the 4 functionals' (+1/0) levels span 0.57 eV, or 26% of HSE06's gap. From the vacuum, the 4 functionals' (0/-1) levels span 0.31 eV, or 14% of HSE06's gap. From the vacuum, the 4 functionals' (-1/-2) levels span 0.53 eV, or 24% of HSE06's gap. From the vacuum, the 4 functionals' (0/-2) levels span 0.30 eV, or 14% of HSE06's gap.", "states": [{"charge": 2, "method": "HSE06", "net_spin_μB": 0, "structure": "One N lies 0.70 Å inwards and 0.09 Å sideways from a site of S, with 3 Hf at 1.99, 2.04 and 2.07 Å. One N lies 2.04 Å inwards and 0.91 Å sideways from a site of S, with 2 S at 1.77 and 1.79 Å and 2 Hf at 2.14 and 2.24 Å. From it, that site's other neighbours are 1 Hf at 3.33 Å. The two sites are 3.65 Å apart, in one plane of atoms. Of the host's atoms, these have drawn together: Hf–Hf from 3.65 to 3.20 Å. Of the host's atoms, these have drawn apart: Hf–S from 2.55 to 3.10 Å and Hf–S from 2.55 to 3.70 Å. The sheet bends by 0.3 Å across the cell. The N and the other N are 3.21 Å apart.", "Bader_charges_e": ["N -1.67", "N -1.30"], "one_electron_levels_in_the_gap_eV": {"HSE06": [], "r²SCAN+rVV10 with spin–orbit coupling": []}, "charge_correction_eV": 1.92, "nearest_atoms": ["N 1.04 -1.94 0.61", "N -0.20 0.65 -0.83", "S -1.79 0.51 -1.60", "S 1.17 0.27 -1.93", "Hf -0.72 -1.25 -0.01", "Hf 2.71 -0.98 -0.07", "Hf 1.08 -3.90 -0.05", "Hf 1.10 2.46 -0.55", "S 2.89 -3.02 -1.61", "Hf -2.85 2.65 -0.54", "S -0.85 3.57 -1.77", "S -0.92 -3.09 -1.55", "S -4.22 1.36 1.09", "S 2.57 1.30 1.13", "S 0.94 4.32 1.12", "S -2.60 -1.84 1.44", "S -0.78 -5.00 1.43", "S -2.64 4.39 1.14", "S 4.58 -1.88 1.33", "S 2.83 -5.01 1.38"], "next_states_found": [{"higher_by_eV": {"HSE06": 0.03}, "net_spin_μB": 0, "structure": "One S lies 0.11 Å outwards and 1.02 Å sideways from a site of S, with 1 N at 1.77 Å and 2 Hf at 2.53 and 2.63 Å. From it, that site's other neighbours are 1 Hf at 3.72 Å. One N lies 0.79 Å inwards and 0.08 Å sideways from a site of S, with 3 Hf at 1.99, 2.05 and 2.08 Å. One N lies 2.03 Å inwards and 0.86 Å sideways from a site of S, with 2 S at 1.77 and 1.79 Å and 2 Hf at 2.20 and 2.23 Å. From it, that site's other neighbours are 1 Hf at 3.27 Å. Of the host's atoms, these have drawn together: Hf–Hf from 3.65 to 3.20 Å. Of the host's atoms, these have drawn apart: Hf–S from 2.55 to 3.12 Å. The sheet bends by 0.3 Å across the cell. The N and the other N are 3.87 Å apart."}]}, {"charge": 1, "method": "HSE06", "net_spin_μB": 1, "structure": "One N lies 0.76 Å inwards and 0.06 Å sideways from a site of S, with 3 Hf at 2.00, 2.04 and 2.06 Å. One N lies 1.48 Å inwards and 1.01 Å sideways from a site of S, with 1 S at 1.69 Å and 2 Hf at 2.12 and 2.17 Å. From it, that site's other neighbours are 1 Hf at 3.37 Å. The two sites are 3.65 Å apart, in one plane of atoms. Of the host's atoms, these have drawn together: Hf–Hf from 3.65 to 3.23 Å. The sheet bends by 0.2 Å across the cell. The N and the other N are 3.87 Å apart.", "largest_moments_μB": ["N 0.52", "S 0.24"], "Bader_charges_e": ["N -1.66", "N -1.26"], "one_electron_levels_in_the_gap_eV": {"HSE06": ["1.35: down, empty, 44% on S, 38% on N, 18% on Hf"], "r²SCAN+rVV10 with spin–orbit coupling": ["0.61: empty"]}, "charge_correction_eV": 0.49, "nearest_atoms": ["N 1.52 -1.96 0.49", "N -1.19 0.71 -0.20", "S -2.13 0.26 -1.54", "Hf -0.12 -1.18 -0.34", "Hf 3.17 -0.99 -0.20", "Hf 1.56 -3.93 -0.13", "Hf -2.31 2.51 -0.16", "Hf 1.70 2.41 -0.56", "S 3.43 -3.06 -1.68", "S -1.98 -1.88 1.27", "S -0.40 3.40 -1.59", "S 1.49 0.22 -1.76", "S -0.39 -3.17 -1.71", "S -3.91 1.31 1.38", "Hf -4.06 -0.92 0.14", "S 3.15 1.26 1.12", "S 1.49 4.25 1.17", "S 5.06 -1.90 1.28", "S -0.27 -5.02 1.33", "S 3.32 -5.03 1.33", "S -2.12 4.42 1.35"], "next_states_found": [{"higher_by_eV": {"HSE06": 0.13}, "net_spin_μB": 1, "structure": "One N lies 1.58 Å inwards and 1.16 Å sideways from a site of S, with 1 S at 1.69 Å and 2 Hf at 2.10 Å. From it, that site's other neighbours are 1 Hf at 3.53 Å. One N lies 0.74 Å inwards and 0.08 Å sideways from a site of S, with 3 Hf at 2.04 Å. The two sites are 3.65 Å apart, in one plane of atoms. Of the host's atoms, these have drawn together: Hf–Hf from 3.65 to 3.24 Å. The sheet bends by 0.2 Å across the cell. The N and the other N are 2.92 Å apart."}, {"higher_by_eV": {"HSE06": 1.85}, "net_spin_μB": 1, "structure": "One N lies 0.69 Å inwards and 0.10 Å sideways from a site of S, with 3 Hf at 1.99, 2.05 and 2.07 Å. One N lies 2.03 Å inwards and 0.88 Å sideways from a site of S, with 2 S at 1.78 and 1.80 Å and 2 Hf at 2.14 and 2.23 Å. From it, that site's other neighbours are 1 Hf at 3.31 Å. The two sites are 3.65 Å apart, in one plane of atoms. Of the host's atoms, these have drawn together: Hf–Hf from 3.65 to 3.20 Å. Of the host's atoms, these have drawn apart: Hf–S from 2.55 to 3.06 Å and Hf–S from 2.55 to 3.66 Å. The sheet bends by 0.3 Å across the cell. The N and the other N are 3.23 Å apart."}]}, {"charge": 0, "method": "HSE06", "net_spin_μB": 0, "structure": "One N lies 0.70 Å inwards and 0.10 Å sideways from a site of S, with 3 Hf at 2.00 and 2.04 (×2) Å. One N lies 1.35 Å inwards and 0.45 Å sideways from a site of S, with 1 S at 1.82 Å and 3 Hf at 2.12, 2.19 and 2.34 Å. The two sites are 3.65 Å apart, in one plane of atoms. Of the host's atoms, these have drawn together: Hf–Hf from 3.65 to 3.26 Å (×2). The sheet bends by 0.2 Å across the cell. The N and the other N are 3.79 Å apart.", "Bader_charges_e": ["N -1.66", "N -1.45"], "one_electron_levels_in_the_gap_eV": {"HSE06": [], "r²SCAN+rVV10 with spin–orbit coupling": []}, "nearest_atoms": ["N 1.39 -2.06 0.58", "N -0.89 0.90 -0.06", "S -1.98 0.32 -1.40", "Hf -0.23 -1.18 -0.20", "Hf 3.03 -1.10 -0.17", "Hf 1.39 -4.00 -0.07", "Hf -2.37 2.43 -0.05", "Hf 1.10 2.06 -0.51", "S -0.65 3.49 -1.69", "S 1.43 -0.03 -1.85", "S 3.26 -3.20 -1.63", "S -0.54 -3.19 -1.63", "S 2.86 1.12 1.12", "S 1.23 4.09 1.17", "S -2.15 -1.95 1.33", "S -4.05 1.22 1.41", "S -0.45 -5.13 1.37", "S 4.92 -2.00 1.32", "S 3.16 -5.13 1.38", "S -2.29 4.38 1.42", "Hf -4.12 -0.95 0.09"], "next_states_found": [{"higher_by_eV": {"HSE06": 0.63}, "net_spin_μB": 2, "structure": "One N lies 0.73 Å inwards and 0.08 Å sideways from a site of S, with 3 Hf at 2.02 (×2) and 2.09 Å. One N lies 0.73 Å inwards and 0.08 Å sideways from a site of S, with 3 Hf at 2.02 (×2) and 2.09 Å. The two sites are 3.65 Å apart, in one plane of atoms. Of the host's atoms, these have drawn together: Hf–Hf from 3.65 to 3.28 Å (×2). The N and the other N are 3.49 Å apart."}]}, {"charge": -1, "method": "HSE06", "net_spin_μB": 1, "structure": "One N lies 0.74 Å inwards and 0.08 Å sideways from a site of S, with 3 Hf at 2.02 (×2) and 2.09 Å. One N lies 0.73 Å inwards and 0.08 Å sideways from a site of S, with 3 Hf at 2.02 (×2) and 2.09 Å. The two sites are 3.65 Å apart, in one plane of atoms. Of the host's atoms, these have drawn together: Hf–Hf from 3.65 to 3.28 Å (×2). The sheet bends by 0.2 Å across the cell. The N and the other N are 3.49 Å apart.", "Bader_charges_e": ["N -1.66", "N -1.66"], "holes_spread_over_the_cell": 1, "one_electron_levels_in_the_gap_eV": {"HSE06": [], "r²SCAN+rVV10 with spin–orbit coupling": []}, "charge_correction_eV": 0.51, "nearest_atoms": ["N 0.87 -1.51 0.56", "N -0.87 1.51 0.56", "Hf 2.54 -0.61 -0.14", "Hf 0.86 -3.43 -0.10", "Hf -2.54 2.46 -0.10", "Hf 0.74 2.51 -0.14", "Hf -0.77 -0.44 -0.16", "S -2.81 0.47 -1.65", "S -1.00 -2.67 -1.65", "S 0.99 0.57 -1.76", "S 2.80 -2.70 -1.61", "S -0.94 3.77 -1.61", "S 2.67 -4.67 1.34", "S -2.71 4.65 1.34", "S -2.66 -1.54 1.29", "S -4.49 1.55 1.33", "S -0.90 -4.67 1.33", "S 2.64 1.53 1.29", "S 4.47 -1.57 1.33", "S 0.88 4.66 1.34"]}, {"charge": -2, "method": "HSE06", "net_spin_μB": 0, "structure": "One N lies 0.74 Å inwards and 0.08 Å sideways from a site of S, with 3 Hf at 2.02 (×2) and 2.09 Å. One N lies 0.74 Å inwards and 0.08 Å sideways from a site of S, with 3 Hf at 2.02 (×2) and 2.09 Å. The two sites are 3.65 Å apart, in one plane of atoms. Of the host's atoms, these have drawn together: Hf–Hf from 3.65 to 3.28 Å (×2). The sheet bends by 0.2 Å across the cell. The N and the other N are 3.49 Å apart.", "Bader_charges_e": ["N -1.67", "N -1.67"], "one_electron_levels_in_the_gap_eV": {"HSE06": [], "r²SCAN+rVV10 with spin–orbit coupling": []}, "charge_correction_eV": 1.88, "nearest_atoms": ["N 0.87 -1.51 0.54", "N -0.87 1.51 0.54", "Hf 2.54 -0.61 -0.16", "Hf 0.74 2.51 -0.16", "Hf 0.86 -3.43 -0.12", "Hf -2.54 2.46 -0.12", "Hf -0.78 -0.44 -0.19", "S -2.81 0.48 -1.67", "S -1.00 -2.67 -1.67", "S 0.99 0.57 -1.78", "S 2.80 -2.70 -1.63", "S -0.94 3.78 -1.63", "S 2.66 -4.67 1.33", "S -2.71 4.64 1.33", "S -2.66 -1.54 1.27", "S -4.49 1.55 1.32", "S -0.90 -4.66 1.31", "S 2.64 1.52 1.27", "S 4.47 -1.56 1.32", "S 0.88 4.65 1.32"]}], "lowest_neutral_shapes_of_the_search": [{"method": "r²SCAN+rVV10, roughly, in the small cell", "above_the_lowest_eV": 0.0, "net_spin_μB": 0, "structure": "One N lies 0.66 Å inwards and 0.11 Å sideways from a site of S, with 3 Hf at 2.01 and 2.04 (×2) Å. One N lies 1.32 Å inwards and 0.46 Å sideways from a site of S, with 1 S at 1.84 Å and 3 Hf at 2.12, 2.18 and 2.34 Å. The two sites are 3.64 Å apart, in one plane of atoms. Of the host's atoms, these have drawn together: Hf–Hf from 3.63 to 3.24 Å and Hf–Hf from 3.63 to 3.26 Å. The N and the other N are 3.78 Å apart."}, {"method": "r²SCAN+rVV10, roughly, in the small cell", "above_the_lowest_eV": 0.17, "net_spin_μB": 0, "structure": "One N lies 1.35 Å inwards and 0.47 Å sideways from a site of S, with 1 S at 1.85 Å and 3 Hf at 2.11, 2.15 and 2.37 Å. One N lies 0.69 Å inwards from a site of S, with 3 Hf at 2.04 (×2) and 2.06 Å. The two sites are 3.63 Å apart, in one plane of atoms. Of the host's atoms, these have drawn together: Hf–Hf from 3.63 to 3.27 Å. The N and the other N are 3.29 Å apart."}, {"method": "r²SCAN+rVV10, roughly, in the small cell", "above_the_lowest_eV": 0.24, "net_spin_μB": 0, "structure": "One N lies 0.65 Å inwards and 0.29 Å sideways from a site of S, with 3 Hf at 1.97, 2.03 and 2.11 Å. One N lies 0.68 Å inwards and 0.07 Å sideways from a site of S, with 3 Hf at 2.02 (×2) and 2.06 Å. The two sites are 3.64 Å apart, in one plane of atoms. Of the host's atoms, these have drawn together: Hf–Hf from 3.63 to 3.21 Å (×2), Hf–Hf from 3.63 to 3.26 Å and S–S from 3.56 to 2.19 Å. The N and the other N are 3.42 Å apart."}, {"method": "r²SCAN+rVV10, roughly, in the small cell", "above_the_lowest_eV": 0.49, "net_spin_μB": 0, "structure": "One N lies 0.71 Å inwards and 0.07 Å sideways from a site of S, with 3 Hf at 2.03 (×2) and 2.10 Å. One N lies 0.70 Å inwards and 0.07 Å sideways from a site of S, with 3 Hf at 2.03 (×2) and 2.08 Å. The two sites are 3.63 Å apart, in one plane of atoms. Of the host's atoms, these have drawn together: Hf–Hf from 3.63 to 3.28 Å (×2). The N and the other N are 3.50 Å apart."}], "run_times": ["r²SCAN+rVV10 single point in our DFT code (36 atoms): 14 s on 4 vCPUs (AMD EPYC).", "r²SCAN+rVV10 rough relaxations of the search, up to eight in turn, in our DFT code, 18 runs (36 atoms): 72 to 828 s each on 4 vCPUs (AMD EPYC 9755).", "relaxations with a learned potential, and not DFT (36 atoms): 7 s on one shared H100.", "r²SCAN+rVV10 single point in our DFT code, 7 runs (108 atoms): 45 to 253 s each on 16 vCPUs (AMD EPYC, AMD EPYC 9755, Intel Xeon 6975P-C).", "r²SCAN+rVV10 relaxation in our DFT code, 12 runs (108 atoms): 143 to 596 s each on 16 vCPUs (AMD EPYC 9755, Intel Xeon 6975P-C).", "HSE06 single point in our DFT code (108 atoms): 14 s on one H200.", "HSE06 relaxation in our DFT code, 14 runs (108 atoms): 18 to 60 s each on one H100.", "HSE06 search for a lower electronic state in our DFT code, 6 runs (108 atoms): 47 to 80 s each on one H100.", "r²SCAN+rVV10 search for a lower electronic state in our DFT code, 7 runs (108 atoms): 468 to 1,439 s each on 16 vCPUs (AMD EPYC 9755).", "screened hybrid single point in our DFT code (108 atoms): 819 s on 16 vCPUs (AMD EPYC).", "screened hybrid single point with a search for a lower electronic state in our DFT code, 5 runs (108 atoms): 64 to 213 s each on one H100.", "rev-vdW-DF2 single point in our DFT code (108 atoms): 36 s on 16 vCPUs (AMD EPYC).", "rev-vdW-DF2 relaxation with a search for a lower electronic state in our DFT code, 5 runs (108 atoms): 194 to 600 s each on 16 vCPUs (AMD EPYC 9755).", "r²SCAN+rVV10 spin–orbit single point in our DFT code (108 atoms): 107 s on 32 vCPUs (AMD EPYC).", "r²SCAN+rVV10 spin–orbit single point with a search for a lower electronic state in our DFT code, 5 runs (108 atoms): 25 to 53 s each on one H100."]}